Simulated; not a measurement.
{"formula": "Co28Al", "space_group": "I-43m", "property": "orbital make-up of the electronic states", "method": {"name": "r²SCAN, with Löwdin's projections of the states", "program": "our DFT code", "known_error": "In our tests on 61 crystals, our DFT code and VASP agreed within 0.05 eV on a centre and 1 point on a share nine times in ten, but another choice of orbitals often changes a share by 10 to 60% of itself, and typically moves a centre by 0.1 eV, or by 0.3 for an early metal's d and 0.7 for a metal's p."}, "notes": ["Our DFT code projects the states on free atoms' orbitals, made orthogonal by Löwdin's method, and our own script averages over energy, so counts and shares are approximate.", "A shell's centre is the mean energy of the middle 80% of its filled states, over all its element's atoms, and its marks are the means around their 10% and 90% points. Its count includes its share of the bonds, so a formally empty shell has one too.", "Energies are from the Fermi level, and states are counted down to −12 eV, or −17 for Al 3p. A shell may have gaps between its marks, so its centre is a mean and needn't be a level. Weight in a distant band can pull a mark far out, and the centre too.", "Densities of states are of both spins, and are converged to about 5%, except beside narrow peaks and in dips. Those at the Fermi level are averaged over about 0.1 eV, so beside a steep edge they take in its tail.", "The rest of the states lies in shells that aren't named, such as most elements' outer s, or in no orbital, as between the atoms. Most metals' empty p shells aren't projected on, so their neighbours' counts and shares take in part of that weight.", "The remaining notes are on the crystal's structure and ground state.", "r²SCAN puts the magnetic metals Cr, Fe and Co too low in energy beside many of their compounds, so one that has been made can seem unstable, most of all where that element is among its competing phases.", "r²SCAN can give a metal moments that are too large, or that the real one lacks, and can choose the wrong order."], "values": {"filled_shells": {"Co 3d": {"electrons_per_atom": 7.8, "centre_eV": -3.0, "lower_mark_eV": -5.1, "upper_mark_eV": -1.1}, "Al 3p": {"electrons_per_atom": 2.7, "centre_eV": -4.46, "lower_mark_eV": -7.3, "upper_mark_eV": -1.3}}, "states_at_the_fermi_level_per_eV_per_atom": 0.62, "mean_states_per_eV_per_atom_in_ranges_from_the_fermi_level": {"−1.5 to 0 eV": 0.76, "−0.3 to 0 eV": 0.74, "0 to 0.3 eV": 0.96, "0 to 1.5 eV": 1.21}, "shares_at_the_fermi_level_percent": {"Co 3d": 85, "Al 3p": 2, "the rest": 13}, "states_at_the_fermi_level_per_eV_per_atom_of_its_element": {"Co 3d": 0.54, "Al 3p": 0.28}}, "structure": {"cell": {"a": 8.591}, "sites": [["Co", "8c", 0.1851, 0.1851, 0.1851], ["Co", "24g", 0.091, 0.091, 0.7172], ["Co", "24g", 0.1415, 0.1415, 0.4593], ["Al", "2a", 0, 0, 0]], "relaxed_in": "r²SCAN", "starting_structure": "a calculated one from the Open Quantum Materials Database"}, "ground_state": {"method": "r²SCAN", "program": "our DFT code", "energy_above_hull_meV_per_atom": 45, "magnetic_order": "ferromagnetic"}, "notes_on_the_results": {"notes": ["Within 1.5 eV of the Fermi level the density of states, per eV and atom and averaged over about 0.1 eV, is highest (1.70) at +1.10 eV. It stays above half of that from +0.12 to +1.38 eV. Within 1.5 eV of the Fermi level it is lowest (0.51) at the upper end of that range."]}, "run_times": {"this_property": ["Our DFT code, r²SCAN single point with density of states (29 atoms, 6×6×6 k-mesh, 11×11×11 k-mesh for the density of states, spin-polarised): 9.4 min on 16 vCPUs (Intel Xeon)."]}}